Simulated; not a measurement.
{"compound": "Ga2(C7H16NO)2(tBu)4", "formula": "C30H68Ga2N2O2", "g_per_mol": 628.3, "ligands_with_charges_guessed_from_their_bond_lengths": {"C7H16NO": "CC(C)(C)NCCC[O-], bound by 1 O to 2 metal atoms", "tBu": "C[C-](C)C, bound by 1 C"}, "crystal": "The start is a measured structure (at 153 K, Willner et al., 2008, doi:10.1039/b811792f; COD 7004764). Some of its sites were disordered, and only one of each was kept. As it's used here, it's in C2/c and is made of molecules, with 4 C30H68Ga2N2O2 in a primitive cell.", "method": "Plane-wave PAW DFT in VASP 6.6.1, at 520 eV, without spin–orbit coupling. rev-vdW-DF2 relaxed the crystal, with its cell and in its starting symmetry unless a mode at Γ proved clearly unstable, and the free molecule. r²SCAN-D4, r²SCAN+rVV10 and, in all but the dearest crystals, PBE0-D4 are single points on those structures. The compound is taken to stay this crystal and to evaporate whole: melting, other crystal forms, the loss of a ligand and decomposition weren't calculated, so a value doesn't show that it can be sublimed. Each molecule is in a cube that keeps it over 9 Å from its images, with a dipole correction. The crystal's k-mesh is 2×2×1 for its energies, in a primitive cell of 11.1×13.4×26.5 Å, and repeats over at least 10.5 Å for its relaxation. PBE0's exact exchange is cut off at 7 Å in both phases. No other size of molecule was tried in the vapour. Its vibrations weren't calculated, so it has no vapour pressure, and the crystal's stability is untested.", "known_errors": ["In a check against measurements, rev-vdW-DF2 met our marks for enthalpies and temperatures, but missed our mark for changes between like compounds. They're mostly halides, carbonyls, cyclopentadienyls and β-diketonates, with no amide or alkoxide. Some vibrations, single points and gases' shapes were redone after its first scores.", "On 69 measured crystals the enthalpy's mean error was 13% in rev-vdW-DF2, 13% in r²SCAN-D4, 19% in r²SCAN+rVV10 and 11% in PBE0-D4, with biases of +8%, +3%, +17% and +3%. Part of that is the measurements', as two of one compound differ by 13% on average, in the 39 that have several. In rev-vdW-DF2 the change between 92 like pairs was off by 14 kJ/mol (81% of its mean size), with the right sign in 40 of the 53 changes of 10 kJ/mol or more.", "On 29, the kelvins at which a measured pressure is reached were off by 8%, 12%, 8% and 12%, in that order of methods, and the pressures by a mean 1.0, 1.6, 1.0 and 1.7 powers of ten. For the 16 metal-organics, hypothetical packings included, log10 of the calculated pressure over the measured one averaged +1.2, +1.9, +0.1 and +2.4, and 9 M(acac)3's entropies of sublimation were 12 to 20% too high, which r²SCAN+rVV10's high enthalpies offset.", "Hypothetical packings were off by 24% in 25 enthalpies and 15% in 6 temperatures, in rev-vdW-DF2. The worst temperature, ZrBr4's, was off by -44%.", "A second DFT program, our DFT code, repeated 44 early crystals' static energies on the same structures. It differed by a mean 1.5% in r²SCAN+rVV10, but was always lower in rev-vdW-DF2: by 4 to 7% for compounds with carbon, and by up to 18% for halides.", "In small crystals, 680 eV (six tested) or finer grids (five) moved the static energies by 0.6% at most. Another 3 Å on the least vacuum and the mesh's least repeat (eleven) moved them by up to 0.3%, or 2% in SbI3. A larger cell for the vibrations moved six crystals' entropies by up to 1.6%, and their lowest optical modes by up to 7%, but in 39 whose first cell had forces of over 0.04 eV/Å it moved the entropy by up to 6%, and in 17 of those a low mode by 10 to 58%. ", "For a random 30 early molecules of over 35 atoms, a longer search of the gas's shapes, from another seed, gained at most 0.6 kJ/mol (0.3% of the static energy). "], "spin": {"net_unpaired_electrons": "0", "about": "No other spin of the crystal's own molecule was calculated. The monomer's spin was chosen separately."}, "sublimation": [{"change": "Ga2(C7H16NO)2(tBu)4, crystal → Ga2(C7H16NO)2(tBu)4, gas", "static_energy_kJ_per_mol": {"rev-vdW-DF2": 182.3, "r²SCAN-D4": 160.1, "r²SCAN+rVV10": 187.4, "PBE0-D4": 147.8, "range": "39.6 kJ/mol, 23% of their mean size"}, "enthalpy_at_298_K_kJ_per_mol_guessed_as_2RT_less": {"rev-vdW-DF2": 177.3, "r²SCAN-D4": 155.2, "r²SCAN+rVV10": 182.5, "PBE0-D4": 142.8, "range": "39.7 kJ/mol, 24% of their mean size"}}, {"change": "1/2 Ga2(C7H16NO)2(tBu)4, crystal → GaC15H34NO (the monomer), gas", "static_energy_kJ_per_mol": {"rev-vdW-DF2": 122.9, "r²SCAN-D4": 114.6, "r²SCAN+rVV10": 128.2, "PBE0-D4": 108.7, "range": "19.5 kJ/mol, 16% of their mean size"}, "enthalpy_at_298_K_kJ_per_mol_guessed_as_2RT_less": {"rev-vdW-DF2": 118.0, "r²SCAN-D4": 109.7, "r²SCAN+rVV10": 123.2, "PBE0-D4": 103.8, "range": "19.4 kJ/mol, 17% of their mean size"}}], "parts_of_the_first_static_energy_kJ_per_mol": {"parting_the_rigid_molecules_in_rev-vdW-DF2": 201.1, "their_relaxing_in_the_gas_in_rev-vdW-DF2": -18.8, "the_D4_term_of_r²SCAN-D4": 111.2, "the_D4_term_of_PBE0-D4": 164.6}, "in_rev-vdW-DF2": {"mean_bonds_Å": {"measured": {"Ga–O": 1.956, "Ga–C": 2.006}, "relaxed_crystal": {"Ga–O": 1.989, "Ga–C": 2.026}, "gas": {"Ga–O": 1.996, "Ga–C": 2.032}}, "crystal": {"density_g_per_cm3": 1.208, "short_contacts_between_molecules_Å": {"H···H": 2.2, "C···H": 2.81, "C···C": 3.59}, "space_group": "C2/c", "hall_symbol": "-C 2yc", "cell_Å_and_degrees": [24.306, 11.119, 26.877, 90.0, 107.922, 90.0], "fractional_sites": "Ga 0.8858 0.3504 0.6037; Ga 0.8953 0.6279 0.5947; O 0.8376 0.4978 0.5912; O 0.9440 0.4817 0.6143; N 0.6660 0.4655 0.6499; N 0.6318 0.9979 0.6720; C 0.6038 0.6467 0.6516; C 0.5626 0.4620 0.5994; C 0.0963 0.9533 0.6969; C 0.7123 0.0206 0.6358; C 0.7192 0.1173 0.7221; C 0.7212 0.8924 0.7142; C 0.9104 0.3566 0.7186; C 0.9528 0.1879 0.6811; C 0.8478 0.1877 0.6732; C 0.9330 0.2428 0.5264; C 0.3298 0.8095 0.4900; C 0.8539 0.1265 0.5452; C 0.9141 0.8133 0.5242; C 0.4242 0.1044 0.4957; C 0.3261 0.1872 0.4890; C 0.9011 0.6710 0.7045; C 0.9442 0.8331 0.6648; C 0.8371 0.8072 0.6378; C 0.6903 0.5165 0.6111; C 0.5980 0.0944 0.6397; C 0.7762 0.5126 0.5767; C 0.0041 0.4731 0.6180; C 0.7511 0.4676 0.6188; C 0.0352 0.5897 0.6396; C 0.6079 0.5087 0.6489; C 0.6956 0.0089 0.6861; C 0.8991 0.2676 0.6733; C 0.8747 0.2534 0.5373; C 0.8901 0.6853 0.5218; C 0.8953 0.7402 0.6541; H 0.6942 0.4809 0.6865; H 0.6209 0.9915 0.7059; H 0.6354 0.6821 0.6874; H 0.6115 0.6913 0.6177; H 0.0604 0.1737 0.6522; H 0.5681 0.5013 0.5636; H 0.0188 0.9857 0.6001; H 0.5657 0.3634 0.5970; H 0.6294 0.4817 0.7332; H 0.0538 0.9813 0.6996; H 0.0972 0.8544 0.6948; H 0.6911 0.9494 0.6080; H 0.7593 0.0114 0.6445; H 0.6997 0.1086 0.6170; H 0.7017 0.2032 0.7033; H 0.7667 0.1226 0.7324; H 0.7078 0.1097 0.7588; H 0.7071 0.8770 0.7490; H 0.7689 0.8956 0.7271; H 0.7073 0.8148 0.6879; H 0.9196 0.3077 0.7563; H 0.8724 0.4140 0.7147; H 0.9475 0.4158 0.7210; H 0.9922 0.2420 0.6865; H 0.9486 0.1254 0.6483; H 0.9599 0.1322 0.7168; H 0.8572 0.1413 0.7115; H 0.8076 0.2395 0.6675; H 0.8392 0.1175 0.6429; H 0.9669 0.2021 0.5594; H 0.9492 0.3306 0.5181; H 0.4283 0.6846 0.4918; H 0.3408 0.9021 0.4820; H 0.2864 0.8119 0.4950; H 0.3263 0.7554 0.4544; H 0.8117 0.1273 0.5527; H 0.8848 0.0780 0.5776; H 0.8485 0.0724 0.5093; H 0.9603 0.8184 0.5471; H 0.8903 0.8777 0.5410; H 0.4104 0.3451 0.4841; H 0.4179 0.1347 0.4549; H 0.4107 0.0096 0.4939; H 0.9711 0.6080 0.5164; H 0.3215 0.2200 0.4489; H 0.3058 0.0975 0.4851; H 0.8006 0.7485 0.5058; H 0.8984 0.7338 0.7358; H 0.9429 0.6235 0.7187; H 0.8665 0.6038 0.6993; H 0.9422 0.8880 0.6301; H 0.9873 0.7910 0.6784; H 0.9412 0.8956 0.6960; H 0.8000 0.7463 0.6330; H 0.8296 0.8583 0.6010; H 0.8362 0.8730 0.6686; H 0.6927 0.6166 0.6123; H 0.6619 0.4925 0.5717; H 0.5992 0.0833 0.5992; H 0.6153 0.1859 0.6523; H 0.7555 0.4656 0.5393; H 0.7664 0.6094 0.5696; H 0.0089 0.4545 0.5791; H 0.0236 0.3968 0.6437; H 0.7500 0.3682 0.6191; H 0.7799 0.4967 0.6574; H 0.0118 0.6655 0.6155; H 0.0329 0.6045 0.6797"}, "gas": {"Ga2(C7H16NO)2(tBu)4": {"search": "The learned potential OrbMol-v2 relaxed 88 shaken starts, with any groups turned, and no other isomer tried. DFT relaxed the shape that it has in the crystal's start, and the potential's lowest. The second ended lower, by 11.2 kJ/mol.", "ligand_atoms_at_bonding_distance": "Ga has 2 C and 2 O (×2)", "dipole_D": 0.64, "structure_Å": "Ga -1.153 1.647 -0.388; Ga 0.281 -1.098 -0.039; O 0.168 0.468 -1.296; O -0.877 0.191 0.944; N 3.192 1.409 -3.354; N -1.944 -2.425 3.856; C 5.466 0.745 -3.787; C 4.891 3.185 -3.889; C 4.909 1.977 -1.683; C -3.510 -4.097 4.607; C -1.434 -4.790 3.393; C -1.284 -3.934 5.751; C -0.171 4.415 -0.685; C 0.834 3.167 1.223; C -1.530 3.930 1.352; C -4.014 1.292 -0.117; C -3.146 0.525 -2.326; C -3.334 2.953 -1.856; C -0.890 -2.765 -2.170; C -0.086 -3.992 -0.169; C -2.203 -2.676 -0.034; C 2.996 -1.609 -0.747; C 2.740 0.187 0.963; C 2.493 -2.197 1.633; C 2.134 2.277 -2.839; C -0.631 -1.906 3.480; C 0.401 0.395 -2.712; C -1.578 0.116 2.195; C 0.768 1.756 -3.285; C -0.691 -0.385 3.335; C 4.596 1.850 -3.178; C -2.020 -3.800 4.404; C -0.444 3.377 0.412; C -3.003 1.589 -1.235; C -0.795 -2.714 -0.640; C 2.229 -1.181 0.517; H 3.033 1.251 -4.355; H -2.374 -1.788 4.535; H 5.280 -0.212 -3.278; H 5.239 0.616 -4.859; H 6.535 0.994 -3.698; H 4.668 3.109 -4.966; H 5.952 3.460 -3.781; H 4.292 4.009 -3.471; H 5.976 2.212 -1.543; H 4.328 2.783 -1.209; H 4.687 1.035 -1.161; H -3.656 -5.104 5.028; H -4.045 -4.030 3.648; H -3.961 -3.372 5.304; H -1.933 -4.689 2.417; H -1.576 -5.820 3.752; H -0.353 -4.634 3.251; H -1.709 -3.241 6.496; H -0.209 -3.715 5.651; H -1.376 -4.957 6.150; H 0.146 5.372 -0.223; H -1.060 4.629 -1.298; H 0.641 4.101 -1.360; H 1.675 2.847 0.590; H 0.706 2.411 2.014; H 1.131 4.117 1.713; H -1.722 3.262 2.207; H -1.199 4.903 1.771; H -2.489 4.108 0.841; H -3.970 2.032 0.700; H -3.861 0.294 0.324; H -5.046 1.316 -0.524; H -2.891 -0.482 -1.968; H -2.517 0.747 -3.203; H -4.196 0.490 -2.682; H -2.642 3.216 -2.675; H -3.311 3.773 -1.122; H -4.355 2.931 -2.288; H 0.104 -2.798 -2.648; H -1.437 -1.908 -2.588; H -1.432 -3.682 -2.480; H -0.673 -4.881 -0.478; H 0.021 -4.039 0.925; H 0.919 -4.097 -0.611; H -2.785 -3.557 -0.375; H -2.190 -2.699 1.068; H -2.763 -1.777 -0.337; H 4.076 -1.709 -0.512; H 2.911 -0.866 -1.558; H 2.661 -2.586 -1.134; H 2.241 0.537 1.881; H 2.587 0.949 0.185; H 3.828 0.138 1.176; H 2.162 -3.214 1.373; H 2.007 -1.911 2.580; H 3.583 -2.249 1.834; H 2.231 3.337 -3.161; H 2.178 2.273 -1.737; H -0.328 -2.366 2.520; H 0.171 -2.158 4.207; H -0.496 0.007 -3.224; H 1.228 -0.313 -2.889; H -2.462 -0.539 2.095; H -1.939 1.131 2.434; H 0.746 1.684 -4.390; H -0.014 2.490 -3.013; H 0.324 0.024 3.198; H -1.069 0.036 4.287"}, "GaC15H34NO (the monomer)": {"search": "The learned potential OrbMol-v2 relaxed 48 shaken starts, with its groups turned and its ligands swung about the metal. DFT relaxed the shape that it has in the crystal's start, and the potential's lowest. The second ended lower, by 6.4 kJ/mol. The potential then pulled loose donor atoms onto the metal, and searched again if that helped. DFT relaxed the result, which lowered it by 58.7 kJ/mol.", "net_unpaired_electrons": 0, "ligand_atoms_at_bonding_distance": "Ga has 2 C and 1 N and 1 O", "dipole_D": 5.5, "structure_Å": "Ga 0.305 0.457 -0.352; O 0.769 1.817 0.851; N -0.435 -0.844 1.304; C -2.567 -2.031 0.764; C -0.387 -2.820 -0.169; C -0.857 -3.111 2.264; C 2.848 -0.852 0.308; C 2.928 1.085 -1.242; C 2.187 -1.134 -2.099; C -1.600 -0.076 -2.602; C -0.503 2.157 -2.445; C -2.388 1.601 -0.919; C 0.001 2.225 1.949; C -1.167 -0.017 2.311; C -0.299 1.082 2.919; C -1.072 -2.197 1.048; C 2.151 -0.196 -0.889; C -1.161 1.027 -1.634; H 0.494 -1.039 1.704; H -2.986 -3.003 0.465; H -3.125 -1.685 1.646; H -2.738 -1.321 -0.058; H 0.691 -2.952 0.004; H -0.523 -2.197 -1.065; H -0.818 -3.812 -0.374; H -1.323 -2.711 3.177; H -1.301 -4.100 2.075; H 0.219 -3.258 2.457; H 2.396 -1.819 0.592; H 2.838 -0.189 1.190; H 3.911 -1.063 0.068; H 2.917 1.807 -0.413; H 2.515 1.587 -2.133; H 3.983 0.832 -1.471; H 3.237 -1.369 -2.369; H 1.679 -2.095 -1.917; H 1.722 -0.673 -2.987; H -2.137 -0.896 -2.098; H -0.748 -0.516 -3.146; H -2.294 0.340 -3.362; H -1.240 2.597 -3.147; H 0.344 1.792 -3.049; H -0.132 2.967 -1.795; H -2.120 2.435 -0.252; H -2.924 0.846 -0.320; H -3.112 1.994 -1.662; H -0.971 2.679 1.642; H 0.555 3.017 2.494; H -1.550 -0.668 3.116; H -2.037 0.436 1.811; H 0.652 0.652 3.286; H -0.832 1.482 3.801"}}}, "run_times": ["r²SCAN single point on a molecule, to choose its spin, in VASP (104 atoms): 97 s on 32 vCPUs (AMD EPYC).", "rev-vdW-DF2 relaxation of a crystal and its cell in VASP (416 atoms): 1,957 s on 32 vCPUs (AMD EPYC).", "single points on a crystal, up to r²SCAN+rVV10, in VASP (416 atoms): 2,764 s on 32 vCPUs (AMD EPYC).", "single points on a crystal, up to PBE0, in VASP (416 atoms): 45,270 s on 32 vCPUs (AMD EPYC).", "rev-vdW-DF2 single point on a molecule in its crystal's shape, in VASP (104 atoms): 202 s on 32 vCPUs (AMD EPYC).", "a search of a molecule's shapes, with the learned potential OrbMol-v2, 4 runs (52 to 104 atoms): 240 to 1,150 s each on 8 vCPUs (AMD EPYC, Intel Xeon).", "rev-vdW-DF2 relaxation of a molecule in VASP, 2 runs (104 atoms): 840 to 2,960 s each on 32 vCPUs (AMD EPYC).", "single points on a molecule, up to r²SCAN+rVV10, in VASP (104 atoms): 830 s on 32 vCPUs (Intel Xeon).", "single points on a molecule, up to PBE0, in VASP (104 atoms): 2,988 s on 32 vCPUs (Intel Xeon).", "r²SCAN single point on a molecule, to choose its spin, in VASP (52 atoms): 57 s on 16 vCPUs (AMD EPYC).", "rev-vdW-DF2 relaxation of a molecule in VASP, 3 runs (52 atoms): 390 to 1,721 s each on 16 vCPUs (AMD EPYC, Intel Xeon).", "single points on a molecule, up to r²SCAN+rVV10, in VASP (52 atoms): 324 s on 16 vCPUs (Intel Xeon).", "single points on a molecule, up to PBE0, in VASP (52 atoms): 245 s on 16 vCPUs (AMD EPYC)."]}